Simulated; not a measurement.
{"formula": "MgGaO(BO3)", "space_group": "Pnma", "property": "surface energy and band edges", "of": {"face": "(2 1 0)", "termination": "4 O, with B at 0.37 Å beneath it as cut"}, "method": {"name": "r²SCAN on a slab, with HSE06 for the band edges that are marked so", "program": "dft", "known_error": "In our tests on ten faces, ionisation energies were on average 0.4 eV off in HSE06 and 0.8 in r²SCAN, and up to 1.1 and 1.7 too low (MgO), and seven faces' affinities 0.3 and 0.4 eV off on average, and up to 0.9 and 1.2; the surface energy is untested."}, "notes": ["The band edges are the crystal's own, and leave out the face's states in the gap.", "The cut breaks 7.8 Ga–O (1.96 to 2.10 Å) and 7.8 Mg–O (1.98 to 2.15 Å) bonds per nm², for the two new faces together.", "The slab is bare and stoichiometric. A learned potential (PET-OMat) chose its cut and starting positions, from which r²SCAN relaxed it, with its middle held. A reconstruction may have been missed.", "The remaining notes are on the crystal's structure and ground state.", "The gap in r²SCAN is typically 20 to 30% too narrow, by our tests."], "structure": {"cell": {"a": 9.219, "b": 3.061, "c": 9.305}, "sites": [["Mg", "4c", 0.1035, 0.25, 0.1851], ["Ga", "4c", 0.1155, 0.25, 0.5677], ["B", "4c", 0.1657, 0.25, 0.8703], ["O", "4c", 0.008, 0.25, 0.3849], ["O", "4c", 0.0214, 0.25, 0.8706], ["O", "4c", 0.244, 0.25, -0.0002], ["O", "4c", 0.2419, 0.25, 0.7401]], "relaxed_in": "r²SCAN", "starting_structure": "a calculated one from the Materials Project", "slab": {"atoms": 196, "thickness_A": 17.9, "surface_cell": {"a": 9.3, "b": 11.07, "gamma": 90.0}}}, "values": {"surface_energy_J_per_m2": 0.87, "ionisation_energy_eV": 6.68, "electron_affinity_eV": 2.55, "ionisation_energy_hse06_eV": 7.5, "electron_affinity_hse06_eV": 2.21, "gap_at_face_eV": 3.69, "filled_surface_states_above_valence_top_eV": 0.28, "empty_surface_states_below_conduction_bottom_eV": 0.16, "tensile_surface_stress_averaged_over_directions_N_per_m": 1.9, "outer_atoms_move_out_from_slab_middle_A": {"O": {"least": -0.18, "greatest": 0.11}}}, "ground_state": {"method": "r²SCAN", "program": "dft", "energy_above_hull_meV_per_atom": 0, "magnetic_order": "none"}, "run_times": {"this_property": ["The learned potential PET-OMat, first guess at the structure, which DFT may not use (28 atoms): 13 s on 4 vCPUs (AMD EPYC).", "The learned potential PET-OMat, screening and relaxations of candidate slabs, 4 runs: from 4.1 min (at most 128 atoms, 1 face) to 19 min (at most 128 atoms, 12 faces) on 16 vCPUs (AMD EPYC), summing to 33 min.", "r²SCAN relaxation in a fixed cell, 6 runs (cell with vacuum): from 46 s (112 atoms, 6 k-points, 6 steps) to 4.4 min (140 atoms, 4 k-points, 6 steps) on 16 vCPUs (Intel Xeon), summing to 10 min.", "r²SCAN single point, 10 runs: from 8 s (56 atoms, 36 k-points) to 2.1 min (140 atoms, 7 k-points, cell with vacuum) on 16 vCPUs (Intel Xeon), summing to 10 min.", "r²SCAN single point, 2 runs (28 atoms): 18 s (42 k-points) and 23 s (60 k-points) on 4 vCPUs (Intel Xeon).", "r²SCAN single point with band energies, 3 runs (cell with vacuum): from 1.9 min (140 atoms, 7 k-points, bands at 16 k-points) to 4.1 min (196 atoms, 6 k-points, bands at 12 k-points) on 16 vCPUs (Intel Xeon), summing to 9.0 min.", "r²SCAN single point with band energies, 2 runs (28 atoms, bands at 1 k-point): 13 s (24 k-points) and 15 s (32 k-points) on 4 vCPUs (Intel Xeon).", "HSE06 single point (28 atoms, 24 k-points): 14 s on 16 vCPUs (AMD EPYC).", "HSE06 single point, 3 runs (4 k-points, cell with vacuum): from 2.7 min (112 atoms) to 8.0 min (84 atoms) on 16 vCPUs, summing to 17 min.", "Together these used 21 vCPU-hours.", "These runs were for 3 cuts of its faces together."]}}